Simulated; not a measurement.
{"formula": "Sr2Cu2In", "space_group": "Cmmm", "property": "optical response and colour of a metal", "method": {"name": "r²SCAN", "program": "dft", "known_error": "In our tests on 21 metals, its reflectance near 633 nm missed the measured one by 4 percentage points in the median, but by 19 to 28 in copper, TiN and AuAl₂, and in an earlier test by 38 in VN."}, "notes": ["The spectrum is that of independent particles, without local fields or spin–orbit coupling. The free electrons' damping isn't calculated, but taken as 0.1 eV. The transitions between bands are smeared by 0.1 eV, and their lifetimes, which would smooth peaks and dips, are left out.", "A reflectance is a flat surface's at normal incidence, and the colour is that of its mirror reflection in daylight. They and ε are means over polarisations. The film is free-standing and has that mean ε, and the sunlight is AM1.5G. The sphere is far smaller than the wavelength, and a value for a range is a mean over photon energy. The dip is the lowest clear local minimum from 390 to 750 nm, and its place is only rough.", "r²SCAN puts the filled d bands of Cu too high, so any transitions from them begin too low, in a true metal by some tenths of an eV.", "The lowest plasmon is taken as the first energy at which ε₁ rises through zero with an ε₂ under 2, or under 5 if that zero is sharp. The strongest peak of energy loss can lie far higher. Over 8 eV ε₁ often grazes zero, so the plasmon can be many eV wide, and another zero could have counted. Its energy hasn't been tested against measurement."], "structure": {"cell": {"a": 4.174, "b": 14.755, "c": 4.233}, "sites": [["Sr", "4i", 0, 0.1299, 0], ["Cu", "4j", 0, 0.2955, 0.5], ["In", "2c", 0.5, 0, 0.5]], "relaxed_in": "r²SCAN", "starting_structure": "a calculated one from the Alexandria database"}, "values": {"unscreened_plasma_energy_of_free_electrons_eV": 4.74, "least_unscreened_plasma_energy_over_polarisations_eV": 4.2, "polarisation_of_plasmon_and_onset": "along a", "lowest_plasmon_eV": 10.13, "interband_onset_eV": null, "reflectance_percent": {"450 nm": 42, "550 nm": 50, "633 nm": 63, "650 nm": 65}, "permittivity_at_633_nm": {"ε1": -7.7, "ε2": 7.6}, "dip_in_reflectance": {"wavelength_nm": 460, "reflectance_percent": 42}, "interband_ε2": {"0.5 eV": 65, "0.75 eV": 30, "1 eV": 20, "1.25 eV": 14, "1.5 eV": 14, "2 eV": 7.0, "3 eV": 9.0, "5 eV": 3.0}, "plasmonic_quality_−ε1/ε2_at_633_nm": 1.0, "colour_CIELAB": {"L*": 77, "a*": 7, "b*": 11, "C*": 13}, "sunlight_absorbed_by_an_opaque_piece_percent": 35, "daylight_through_a_10_nm_film_percent": 49, "width_of_hyperbolic_range_eV": 0.0, "absorption_of_a_small_sphere_in_water_um2_per_um3": {"400 to 700 nm": 31, "700 to 1350 nm": 7.0}, "mean_interband_ε2_from_800_to_2500_nm": 24}, "ground_state": {"method": "r²SCAN", "program": "dft", "energy_above_hull_meV_per_atom": 66, "magnetic_order": "none"}, "notes_on_the_results": {"notes": ["The free electrons' plasma energy is 4.74 eV (5.0 along a, 4.2 along b and 5.0 along c). The plasmon is given for light polarised along a, where the crystal conducts best. With the transitions between bands, the lowest plasmon lies at 10.13 eV, where that polarisation's ε₁ rises through zero and ε₂, with the free electrons' part, is 0.80.", "Up to 8 eV, the mean ε₂ of the transitions between bands has a local peak of 9.0 at 3.0 eV. For light polarised along a, the ε₂ of the transitions between bands is already over 1 at 0.3 eV, the lowest energy that is looked at, so no onset is given. A clear window, in which it stays under 1 just above the plasmon, is looked for only where the plasmon lies under 5 eV.", "At 633 nm, by axis, ε is −11 + 11i along a, −9.4 + 5.9i along b and −3.0 + 6.0i along c. Depending on the polarisation, it reflects 68% along a, 74% along b and 48% along c, a contrast of 26 points.", "The absorption of a small sphere of it in water has no strong, clear peak between 0.5 and 5 eV, but rises to 129 μm² per μm³ by 5 eV. The sphere's plasmon needs ε₁ near −3.5 and a small ε₂.", "From 2.41 eV to 3.75 eV, ε₁ is negative for one polarisation and positive for another. But to count as hyperbolic it has to be larger in size than ε₂ in both, and no such range is 0.05 eV wide. Within that stretch it comes nearest at 3.64 eV, where ε is −3.4 + 5.5i along a, −3.6 + 5.2i along b and 0.80 + 7.3i along c.", "The remaining notes are on the crystal's structure and ground state.", "Another structure of this formula, one from Alexandria in space group Immm, lies 13 meV per atom below the crystal."]}, "run_times": {"this_property": ["r²SCAN single point with independent-particle optics (5 atoms, 450 k-points, 225-point k-mesh for the optics, 84 bands, k·p interpolation between the k-points): 55 s on 4 vCPUs (AMD EPYC)."]}}